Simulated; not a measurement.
{"formula": "Ge3Si13", "space_group": "P1", "property": "point defect", "of": {"defect": "Si vacancy", "site": ["Si", "1a", 0.4962, 0.5636, 0.8082]}, "method": {"name": "DD-RSH-CAM supercell at one k-point, with the atoms held where r²SCAN left them after a search in PBEsol, and corrected for its size", "program": "VASP 6.6.1, with our DFT code for the band gap and the permittivities, and pydefect 0.10.1 for the correction"}, "notes": ["Charges from +2 to −4 were calculated, in a supercell of 64 atoms whose images lie 10.3 Å apart. There, at one mean-value k-point, away from Γ, VASP relaxed 26 defect structures with PBEsol, and then, with r²SCAN, the best at each charge that the defect held. A relaxation stops, often at its first step in the second functional, once it is predicted to gain under 4 meV more in the first or 8 meV in the second, and that gain is counted. One that runs out of steps may have up to 50 meV left. The size correction (after Kumagai and Oba) uses a static permittivity of 12.2. Of three sites it is on the one that is lowest at a charge of 0, by 0.19 and 0.41 eV in PBEsol. Its other charges were started only there, and on another site its levels may differ. Of the 26 sites that Si has, only three were calculated.", "Each charge's spin was chosen at a k-point that splits degenerate levels, and in PBEsol unless another came close there, so a higher one may be the true one."], "caution": "Some of these results are doubtful; see the notes after them.", "values": {"host_band_gap_eV": 1.04, "stable_charges": [1, 0, -1], "further_charges_may_be_stable": true, "transition_levels": [{"charges": "+1/0", "above_valence_band_eV": 0.33, "below_conduction_band_eV": 0.71}, {"charges": "0/-1", "above_valence_band_eV": 0.68, "below_conduction_band_eV": 0.36}]}, "structure": {"cell": {"a": 6.714, "b": 10.254, "c": 10.255, "alpha": 81.78, "beta": 70.9, "gamma": 83.74}, "sites": [["Ge", "1a", 0, 0, 0], ["Ge", "1a", 0.0008, 0.3736, 0.8759], ["Ge", "1a", 0.3724, 0.6059, 0.046], ["Ge", "1a", 0.5001, 0.8155, 0.062], ["Ge", "1a", 0.8728, 0.6735, 0.3581], ["Ge", "1a", 0.8739, 0.5506, 0.7305], ["Si", "1a", 0.0004, 0.2499, 0.2506], ["Si", "1a", -0.0003, 0.8787, 0.3754], ["Si", "1a", 0.0002, 0.755, 0.7478], ["Si", "1a", 0.0025, 0.498, 0.4966], ["Si", "1a", 0.3723, 0.8614, 0.2995], ["Si", "1a", 0.3725, 0.7369, 0.6708], ["Si", "1a", 0.3736, 0.1109, 0.5464], ["Si", "1a", 0.3746, 0.2329, 0.1717], ["Si", "1a", 0.3747, 0.4839, 0.4215], ["Si", "1a", 0.378, 0.9884, 0.9176], ["Si", "1a", 0.3794, 0.3597, 0.7941], ["Si", "1a", 0.4931, 0.6882, 0.4384], ["Si", "1a", 0.4962, 0.5636, 0.8082], ["Si", "1a", 0.499, 0.0631, 0.3134], ["Si", "1a", 0.5004, 0.1896, 0.9363], ["Si", "1a", 0.5008, 0.3127, 0.5613], ["Si", "1a", 0.5001, 0.4338, 0.1894], ["Si", "1a", 0.5002, 0.9393, 0.6854], ["Si", "1a", 0.8718, 0.1713, 0.857], ["Si", "1a", 0.8725, 0.0487, 0.2369], ["Si", "1a", 0.8722, 0.4203, 0.1126], ["Si", "1a", 0.8748, 0.2968, 0.4835], ["Si", "1a", 0.8739, 0.9249, 0.6084], ["Si", "1a", 0.8776, 0.7947, 0.982], ["Si", "1a", 0.9948, 0.6234, 0.1228], ["Si", "1a", 0.9994, 0.1264, 0.6239]], "relaxed_in": "r²SCAN", "starting_structure": "a calculated one from the Open Quantum Materials Database"}, "ground_state": {"method": "r²SCAN", "program": "our DFT code", "energy_above_hull_meV_per_atom": 5, "magnetic_order": "none"}, "notes_on_the_results": {"notes": ["VASP then ran DD-RSH-CAM on five of the defect's structures and on the perfect cell, with the atoms held. Those are the states that were stable in r²SCAN or might become so, and the hybrid hasn't tested any other charge. The valence-band top is the perfect cell's highest level, moved by r²SCAN's step from its k-point to the true top, and the gap of 1.0 eV is DD-RSH-CAM's by our DFT code. DD-RSH-CAM's share of exact exchange falls from 100% at short range to 8% at long range, which is the inverse of the crystal's electronic permittivity, and is half way between at 0.4 Å.", "A charge of +2 isn't counted, since its last carriers may belong to the host, and stay near the defect only in so small a cell. But it may be a real state of the defect.", "As the Fermi level rises through the gap, the defect's charge seems to go from +2 to +1, then 0, then −1. (+2/+1) isn't settled, and came out 0.03 eV above the valence-band top and 1.01 eV below the conduction-band bottom. (+1/0) lies 0.33 eV above the valence-band top and 0.71 eV below the conduction-band bottom. (0/−1) lies 0.68 eV above the valence-band top and 0.36 eV below the conduction-band bottom.", "Counting from the valence-band top, the study from r²SCAN's energies, in HSE06's gap of 1.1 eV, has (0/−1) at 0.70 eV. That puts (0/−1) 0.40 eV below HSE06's conduction-band bottom.", "At a charge of 0, with two unpaired electrons and 47% of the atoms' spin on one Ge and one Si, its 2 nearest Si (at first 2.35 Å away) move about 0.05 Å inwards, and its 2 nearest Ge (at first 2.39 Å away) move about 0.25 Å inwards. At a charge of −1, with one unpaired electron and 38% of the atoms' spin on one Si, its 2 nearest Si (at first 2.35 Å away) move about 0.15 Å inwards, and its 2 nearest Ge (at first 2.39 Å away) move about 0.35 Å inwards. At a charge of +1, with one unpaired electron and 45% of the atoms' spin on one Ge, its 2 nearest Si (at first 2.35 Å away) move by under 0.05 Å on average, and its 2 nearest Ge (at first 2.39 Å away) move about 0.2 Å inwards. At a charge of +2, its 2 nearest Si (at first 2.35 Å away) move about 0.1 Å outwards, and its 2 nearest Ge (at first 2.39 Å away) move about 0.15 Å inwards.", "That near the valence-band top, and at so high a charge, (+2/+1) may not lie in the gap at all, given the error of the correction for the cell's size.", "In r²SCAN another spin lay about as low at a charge of 0 and −1. The hybrid wasn't run with that spin, so such a charge may be more stable than it seems here.", "The remaining notes are on the crystal's structure and ground state.", "At its size, the gap in r²SCAN is typically 20 to 40% too narrow, by our tests, and can be under half the real one."], "on_the_method": {"known_error": "This sort of defect wasn't checked systematically, but donors' levels deeper than 0.1 eV were 0.4 eV from measured ones on average, and anion vacancies' 0.2 eV."}}, "run_times": {"this_property": ["Our DFT code, r²SCAN DFPT permittivity and Born charges with their ground state (32 atoms, 40 k-points, 105-point k-mesh for the density and further k-points of its own for the field's response): 8.8 min on 16 vCPUs (AMD EPYC).", "Our DFT code, RPA@r²SCAN dielectric matrix at one q-point with its ground state (32 atoms, 2 k-points, 2,749 empty bands, 100 eV screening cutoff): 3.1 min on 16 vCPUs (AMD EPYC).", "Our DFT code, DD-RSH-CAM single point (32 atoms, 18 k-points): 4.4 min on 32 vCPUs (Intel Xeon).", "Our DFT code, DD-RSH-CAM's screened stand-in single point with band energies (32 atoms, 18 k-points, bands at 7 k-points): 7.2 min on 32 vCPUs (AMD EPYC).", "Our DFT code, r²SCAN single point (32 atoms, 18 k-points): 2.0 min on 4 vCPUs (AMD EPYC 7R43).", "Our DFT code, HSE06 single point with band energies (32 atoms, 18 k-points, bands at 7 k-points): 9.7 min on 32 vCPUs (AMD EPYC).", "Our DFT code, r²SCAN single point with band energies (32 atoms, 40 k-points, bands at 4 k-points): 44 s on 4 vCPUs (AMD EPYC 9R45).", "Our DFT code, r²SCAN DFPT Γ-point phonons, permittivity and Born charges with their ground state (32 atoms, 40 k-points, 105-point k-mesh for the density and further k-points of its own for the field's response): 8.2 min on 16 vCPUs (AMD EPYC).", "pydefect, finite-size charge corrections, 32 runs: 2 to 3 s each on 4 vCPUs, summing to 65 s.", "Its runs, timed or not, include those on the perfect crystal, and the semilocal search for the defect's structures."]}}